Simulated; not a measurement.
{"formula": "ZnNi3O7", "space_group": "R-3", "property": "relaxed structure and formation energy", "method": {"name": "r²SCAN+U (U = 2.4 eV on Ni)", "program": "dft", "known_error": "On oxides and halides with a U in our tests, it missed measured formation enthalpies by 0.03 eV per atom and volumes by 1% on average. Its competing phases and elements may have used any of our builds. Put on one zero, their energies agreed within 0.13 meV per atom in nine of ten, but about one magnetic run in fifty ended in another state."}, "notes": ["A learned potential took the relaxation's first steps, and DFT finished it. No distortion of lower symmetry was looked for, except any that an order of spins or orbitals brings, so the crystal may be unstable against one.", "The hull is built from a list of measured and predicted phases of these elements, in the same method. Most of those were relaxed by a learned potential and then loosely by DFT, which in a few left the potential's cell as it was.", "The energies of the metals with a U, and of O₂, F₂ and Cl₂, each have a shift that is fitted to measured formation enthalpies.", "A label such as O1 counts that element's sites, in the structure's order.", "The formation energy is relative to hcp Zn, Ni's fitted energy and O₂'s fitted energy.", "Our list of phases has no other structure of this formula, so none was compared.", "In a compound of low-spin Fe, Co or Ni without moments, the gap in r²SCAN+U can be too wide as well as too narrow."], "structure": {"cell": {"a": 7.372, "c": 14.058}, "sites": [["Zn", "6c", 0, 0, 0.1249], ["Ni", "18f", 0.0474, 0.2403, 0.6663], ["O", "6c", 0, 0, 0.2645], ["O", "18f", 0.0453, 0.2378, 0.4007], ["O", "18f", 0.0533, 0.2643, 0.927]], "relaxed_in": "r²SCAN+U (U = 2.4 eV on Ni)", "before_relaxation": {"source": "a guess, made by putting other elements into another crystal's structure, and relaxing or resizing it with learned potentials", "space_group": "R-3", "cell": {"a": 7.392, "c": 13.969}, "sites": [["Zn", "6c", 0, 0, 0.1238], ["Ni", "18f", 0.047, 0.2397, 0.6661], ["O", "6c", 0, 0, 0.2649], ["O", "18f", 0.0458, 0.238, 0.4011], ["O", "18f", 0.0542, 0.2656, 0.9267]]}}, "values": {"formation_energy_eV_per_atom": -0.887, "energy_above_hull_meV_per_atom": 118, "band_gap_eV": 1.45, "gap_is_direct": false, "least_direct_gap_eV": 1.49, "density_g_per_cm3": 5.32, "volume_Å3_per_atom": 10.02, "magnetic_order": "none", "dimensions_of_bonding": 3, "is_polar": false, "nearest_neighbours_Å": {"Ni–O": 1.83, "Zn–O": 1.93}, "neighbours": {"Zn": "4 O (3 at 1.93 and 1 at 1.96 Å) [ZnO₄ tetrahedron]", "Ni": "6 O at 1.83 to 1.89 Å [NiO₆ octahedron, angles 82 to 98°]", "O1": "3 Ni at 1.89 Å and 1 Zn at 1.96 Å", "O2": "3 Ni (2 at 1.86 and 1 at 1.88 Å)", "O3": "2 Ni at 1.83 and 1.84 Å and 1 Zn at 1.93 Å"}, "shortest_distances_of_other_pairs_Å": {"Ni–Ni": 2.77, "Zn–Ni": 3.28, "Zn–Zn": 3.51}, "lowest_mixture_of_other_formulas": [{"formula": "ZnNi2O4", "space_group": "I4_1/a", "share_of_atoms": 0.636, "formation_energy_eV_per_atom": -1.222, "structure_is_from": "the Materials Project"}, {"formula": "Ni7O8", "space_group": "Fm-3m", "share_of_atoms": 0.195, "formation_energy_eV_per_atom": -1.166, "structure_is_from": "our own calculations"}, {"formula": "O2", "share_of_atoms": 0.169}], "energy_above_that_mixture_meV_per_atom": 118}, "notes_on_the_results": {"notes": ["Through its 4 O, Zn shares corners with 9 Ni. Through its 6 O, Ni shares edges with 5 Ni, and corners with 3 Zn.", "The relaxed crystal is itself among the listed phases, one built by analogy with a form of ZnMn₃O₇.", "No moments survive from a start with parallel spins.", "Occupations of the d shells' natural orbitals, out of 1 for each spin, with U = 2.4 eV on Ni: Ni, 1.00, 0.99 × 2, 0.54, 0.53 in both spins.", "The band gap is indirect, from the zone-boundary point k = (0, 0.5, 1) to a point near k = (0.29, 0.1, 0.06). The least direct gap lies at a point near k = (0.32, 0.11, 0.07). Here k is in the reciprocal axes of the conventional cell."]}, "run_times": {"relaxation_and_ground_state": ["The learned potential PET-OMat, first guess at the structure, which DFT may not use (22 atoms): 16 s on 4 vCPUs (AMD EPYC).", "r²SCAN+U single point, 2 runs (22 atoms, 50 k-points, spin-polarised): 21 to 28 s each on 4 vCPUs (AMD EPYC).", "r²SCAN+U single point (22 atoms, 175 k-points): 5 s on 16 vCPUs (AMD EPYC).", "r²SCAN+U relaxation (22 atoms, 50 k-points, 5 steps): 6 s on 16 vCPUs (AMD EPYC).", "r²SCAN+U single point with band energies, 2 runs (22 atoms, 175 k-points): 11 s (bands at 82 k-points) and 13 s (bands at 46 k-points) on 16 vCPUs (AMD EPYC).", "Together these used 14 vCPU-minutes."]}}